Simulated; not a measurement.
{"property": "XPS core-level shifts at a defect", "host": "zinc-blende GaP", "formula": "GaP", "space_group": "F-43m", "defect": "Re on a site of Ga", "symbol": "Re_Ga(0)", "charge": 0, "series": ["Core-level shifts of the host's atoms around a guest on a site of Ga in zinc-blende GaP"], "method": "Every value is calculated by DFT, and not measured, in the plane-wave PAW program VASP 6.6.1. The cell has 216 sites, on a lattice from r²SCAN in our DFT code, with one mean-value k-point, a cutoff of 410 eV, a finer grid for the density than usual and the PAW files Ga_GW, P_GW and Re_pv. The Ga that gets a hole has Ga_d_GW instead, whose d shell is in the valence, both with the hole and without, but not in the relaxation or the table of atoms. The start is the lowest state of this charge in an earlier search of many sites, shapes and spins, in r²SCAN and HSE06. Its relaxation is in the meta-GGA r²SCAN, as a closed shell. That state's bonds, charges and core levels are used to choose at most three atoms, within 5.5 Å of the defect. On that structure, r²SCAN, the screened hybrid HSE06 and the GGA PBEsol give each one's binding energy as the difference of two total energies (ΔSCF), without and with a whole core hole. Its electron leaves the cell, the valence electrons relax, and the atoms and the other core electrons are held. The hole has no spin, and there is no spin–orbit coupling. Such an energy holds a constant of the PAW file, so only its shift is given, from a reference in the same supercell. Our own code aligns each cell with the perfect one by its far atoms' core levels, and takes out the potential of a charged defect's images, as Kumagai and Oba's point charges (Phys. Rev. B 89, 195205) in the crystal's calculated static permittivity. Bader charges are from critic2, with the smooth valence density summed in the whole density's basins, so they can differ from all-electron ones. The warm-ups start from neutral atoms' density, which in a charged cell draws a harmless warning from VASP's mixer (BRMIX).", "definitions": "A positive shift is to a higher binding energy. It's that between two peaks of one sample, with one Fermi level, in the limit of few defects. A defect that moves the Fermi level also moves all the peaks together, which isn't counted. A charged defect's own potential is counted, with no screening by free carriers or by a nearby defect of the other sign. The initial-state part is from the Kohn–Sham core level in the ground state, and the screening part is the rest, which is negative where the electrons screen the hole better than at the reference. The final state is the one that an SCF with a closed shell reached, and there are no satellites, widths or intensities. Few atoms lie beside a dilute defect, so a shift doesn't show that its peak could be seen. A small v is a vacancy.", "lab_check": "This method missed its lab check, whose mark was a mean miss of 25%. On 36 shifts of a host's atom with one or two known bonds changed, r²SCAN's mean miss was 0.63 eV, or 56% of the measured shifts' mean size (59% in HSE06 and 52% in PBEsol). Of the 34 that were measured at 0.3 eV or more, it gave 33 the right sign and 1 almost no shift, but it gave the smaller shift of Si–H in silicon the wrong sign. All are lines of O, C, Si, Ge or As, so no metal's line was checked, and none was measured at a lone defect in a bulk crystal. They are of the same bond at a surface, at an interface or in a film, where its strain, screening and charge differ. Our shift was too large in 13 of the 14 where our defect was charged (mostly O–H), and too small in 15 of the 22 where it was neutral. On 6 shifts between two forms of a guest, mostly in heavily doped or implanted samples, r²SCAN's mean miss was 2.55 eV (89%), with every sign right. Most of that miss is from two shifts in SiO₂ between forms of opposite charge, which it made about 2.5 times too large.", "known_error": "In our tests in r²SCAN, a cell about twice as large moved 35 shifts at 16 charged defects by a mean 0.02 eV (1.5% of their mean size) and at most 0.08, and 12 shifts at 6 neutral ones by a mean 0.04 eV (6%) and at most 0.15, at a deep defect in silicon. A cutoff of 600 eV with harder PAW files for the light elements moved 20 shifts by a mean 0.01 eV (0.7%). Like atoms' core levels in the perfect cells differ by up to 0.04 eV, and mostly by under 0.01, so a shift of under 0.1 eV means little. Searching 47 defects again, with three times the random moves, found a state that was over 0.1 eV lower at 5 of their 154 stable charges (3%), all in oxides.", "notes": ["Re's own line isn't given, as this defect is the reference for Re's other forms in this crystal.", "With one k-point, atoms that should be alike beside a deep defect in silicon can differ in their places and shifts, and the most shifted of them is the one given. This host has shown the same error.", "In our tests on a few gas molecules, the frozen core of this PAW file for P made P 2p shifts about 8% larger than all-electron ΔSCF's in PySCF."], "lines": [{"line": "P 2p", "atom": "P4", "which": "the P whose bonds the defect changes most, or one of several such, which is on or near a site of its own, 2.3 Å from the nearest part of the defect", "neighbours_in_r²SCAN": "1 Re at 2.29 Å and 3 Ga at 2.38 to 2.39 Å", "Bader_charge_in_r²SCAN_e": -0.67, "against": "the line of P in the perfect crystal", "shift_eV": {"r²SCAN": 0.07, "HSE06": 0.07, "PBEsol": 0.07}, "agreement_between_methods": "The three methods agree that it's within 0.1 eV of zero. They span 0.00 eV.", "parts_in_r²SCAN_eV": {"initial_state": 0.09, "screening": -0.02}, "alignment_and_images_included_in_r²SCAN_eV": -0.01, "reference_sites_in_r²SCAN": [{"neighbours": "4 Ga at 2.36 Å", "Bader_charge_e": -0.8}]}, {"line": "Ga 2p", "atom": "Ga17", "which": "of the Ga at and around the defect, the one with the largest initial-state shift, which is on or near a site of its own, 3.9 Å from the nearest part of the defect", "neighbours_in_r²SCAN": "4 P at 2.36 to 2.38 Å", "Bader_charge_in_r²SCAN_e": 0.77, "against": "the line of Ga in the perfect crystal", "shift_eV": {"r²SCAN": -0.12, "HSE06": -0.11, "PBEsol": -0.13}, "agreement_between_methods": "The three methods agree on the sign. They span 0.02 eV, or 17% of their mean size.", "parts_in_r²SCAN_eV": {"initial_state": -0.04, "screening": -0.08}, "alignment_and_images_included_in_r²SCAN_eV": -0.01, "reference_sites_in_r²SCAN": [{"neighbours": "4 P at 2.36 Å", "Bader_charge_e": 0.8}]}], "structure_in_r²SCAN": {"shape": "One Re lies on a 4-fold site of Ga, with 4 P at 2.29 Å.", "largest_force_eV_per_Å": 0.03, "triplet_above_the_closed_shell_at_this_structure_and_k_point_eV": 0.92, "nearest_and_most_shifted_atoms": {"columns": "atom, x, y and z (Å from the defect's middle), Bader charge (e), and initial-state shift (eV; Ga 2p and P 2p) from its own site in the perfect crystal, or for one of the defect's own atoms from its reference. The initial-state shifts of Ga are rough here, with the d shell frozen, which has moved them by up to 0.6 eV, or more than their size", "rows": ["Re1 0.000 0.000 0.000 +0.46 –", "P2 -1.325 -1.323 1.321 -0.67 +0.09", "P3 1.325 1.324 1.321 -0.67 +0.09", "P4 1.320 -1.323 -1.326 -0.67 +0.09", "P5 -1.324 1.325 -1.324 -0.67 +0.08", "Ga6 -0.008 2.723 2.720 +0.77 -0.04", "Ga7 2.721 -2.724 0.002 +0.78 -0.03", "Ga8 -2.726 0.006 2.719 +0.77 -0.04", "Ga9 0.004 -2.724 2.721 +0.78 -0.04", "Ga10 2.724 -0.006 2.721 +0.78 -0.04", "Ga11 2.722 2.723 -0.010 +0.77 -0.04", "Ga12 2.722 0.006 -2.726 +0.77 -0.04", "Ga13 -2.723 -0.007 -2.725 +0.78 -0.04", "Ga14 -2.724 -2.725 -0.010 +0.77 -0.04", "Ga15 0.005 2.723 -2.727 +0.78 -0.04", "Ga16 -2.726 2.724 0.002 +0.78 -0.04", "Ga17 -0.007 -2.724 -2.727 +0.77 -0.05"]}, "primitive_cell_Å": ["2.7260 -2.7260 0.0000", "-2.7260 0.0000 -2.7260", "2.7260 2.7260 0.0000"], "supercell_matrix": [[-3, -6, -3], [-3, 0, 3], [-3, 0, -3]], "nearest_image_Å": 16.4}, "run_times": ["r²SCAN relaxation in VASP, with core levels and a triplet's single point (216 atoms): 1,274 s on 16 vCPUs (AMD EPYC).", "r²SCAN relaxation of the perfect cell in VASP, with core levels (216 atoms): 505 s on 16 vCPUs (AMD EPYC).", "r²SCAN single point in VASP, and its Bader charges in critic2, 2 runs (216 atoms): 777 to 823 s each on 16 vCPUs (AMD EPYC).", "r²SCAN single points without a core hole and with each, in VASP, from a semilocal warm-up, 4 runs (216 atoms): 738 to 1,086 s each on 16 vCPUs (AMD EPYC, Intel Xeon).", "HSE06 single point without a core hole, in VASP, from a semilocal warm-up, 4 runs (216 atoms): 2,041 to 2,585 s each on 16 vCPUs (AMD EPYC).", "HSE06 single point with a core hole, in VASP, from a semilocal warm-up, 4 runs (216 atoms): 1,623 to 2,604 s each on 16 vCPUs (AMD EPYC).", "PBEsol single points without a core hole and with each, in VASP, from a semilocal warm-up, 4 runs (216 atoms): 366 to 695 s each on 16 vCPUs (AMD EPYC, Intel Xeon).", "PBEsol single point without a core hole, in VASP, from a semilocal warm-up (216 atoms): 176 s on 16 vCPUs (Intel Xeon)."]}